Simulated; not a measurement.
{"formula": "Ba2In2Se5", "space_group": "Pbca", "property": "relaxed structure and ground state", "method": {"name": "r²SCAN+D3", "program": "dft", "in_general": "The crystal is relaxed with density functional theory in a plane-wave PAW code, using r²SCAN+D3, with spin. That is r²SCAN, a meta-GGA functional, with the D3(BJ) correction for dispersion forces. DFT starts from a learned potential's guess (PET-MAD or PET-OMat) where that lies near the starting structure, and from the starting structure too where the guess goes far. A few collinear magnetic orders are tried wherever a moment survives, and the relaxation keeps the starting symmetry unless such an order lowers it. All this is at 0 K, for perfectly ordered crystals, without zero-point energy, spin–orbit coupling or a Hubbard U. D3 adds an attraction between pairs of atoms, whose strength goes by their elements and their numbers of neighbours. It is used with Becke–Johnson damping and without its three-body term. D4 has one, but its pair terms differ too, since they depend on charges and have other fitted numbers. In the binding between layers, chains or molecules, that difference outweighed the triples in about half of 38 crystals that we compared. For some elements the pairs' strength can change abruptly with the number of neighbours, which put steps of up to 75 meV per atom in the energies of their measured crystals as we scaled the cells. Such steps turned up with Cr, Mn, Fe, Co, Ni, Ge, Mo, Tc, Ru, Pd, In, Sn, W, Re, Tl and Pb, though seldom with some of them."}, "notes": ["The dispersion term of r²SCAN+D3 can change abruptly with an atom's number of neighbours. As we scaled measured crystals' cells, this put steps of up to 5 meV per atom in the energies of some with In. We didn't check this crystal or its elements' references for such a step. One could make its cell and energy wrong."], "structure": {"cell": {"a": 12.263, "b": 13.699, "c": 13.205}, "sites": [["Ba", "8c", 0.0048, 0.1921, 0.0301], ["Ba", "8c", 0.2497, 0.6901, 0.7455], ["In", "8c", 0.0602, 0.5511, 0.1951], ["In", "8c", 0.2282, 0.0273, 0.4653], ["Se", "8c", 0.0023, 0.7267, 0.2168], ["Se", "8c", 0.0678, 0.5737, 0.8929], ["Se", "8c", 0.0891, 0.026, 0.8765], ["Se", "8c", 0.2335, 0.0431, 0.146], ["Se", "8c", 0.2415, 0.2118, 0.488]], "relaxed_in": "r²SCAN+D3", "starting_structure": "a measured one from the Crystallography Open Database", "before_relaxation": {"space_group": "Pbca", "cell": {"a": 12.225, "b": 13.657, "c": 13.182}, "sites": [["Ba", "8c", 0.0049, 0.1926, 0.0299], ["Ba", "8c", 0.2496, 0.6904, 0.744], ["In", "8c", 0.0602, 0.5511, 0.1957], ["In", "8c", 0.2281, 0.0267, 0.4651], ["Se", "8c", 0.0022, 0.7264, 0.2174], ["Se", "8c", 0.0675, 0.5734, 0.8928], ["Se", "8c", 0.0906, 0.0261, 0.876], ["Se", "8c", 0.2334, 0.0431, 0.1449], ["Se", "8c", 0.2403, 0.2113, 0.4874]]}}, "values": {"volume_Å3_per_atom": 30.81, "density_g_per_cm3": 5.38, "formation_energy_eV_per_atom": -1.529, "band_gap_eV": 1.95, "least_direct_gap_eV": 1.95, "magnetic_order": "none"}, "measured": ["Measured at an unlisted temperature: a = 12.225 Å, b = 13.657 Å and c = 13.182 Å (Eisenmann and Hofmann, Zeitschrift für anorganische und allgemeine Chemie 580, 151, 1990; COD 1539701). The relaxed volume is 0.8% larger. In the measured cell, the relaxed fractional coordinates put every atom within 0.02 Å of its measured place."], "notes_on_the_results": {"notes": ["Relaxed Ba₂In₂Se₅: space group Pbca, 72 atoms in the primitive cell, 30.81 Å³ per atom, 5.38 g/cm³", "Neighbours: Ba1 has 8 Se at 3.22 to 3.79 Å. Ba2 has 8 Se at 3.26 to 3.89 Å [1 more Se at 4.59 Å]. In1 and In2 have 4 Se at 2.52 to 2.64 Å [InSe₄, with angles of 94 to 128°]. Se1 and Se5 have 1 In at 2.52 to 2.55 Å and 4 Ba at 3.23 to 3.48 Å. Se2 has 2 In at 2.59 and 2.60 Å (106° apart) and 2 Ba at 3.36 and 3.48 Å. Se3 has 2 In at 2.63 and 2.64 Å (114° apart) and 3 Ba (1 at 3.22, 1 at 3.43 and 1 at 3.46 Å). Se4 has 2 In at 2.61 and 2.62 Å (94° apart) and 3 Ba (1 at 3.46, 1 at 3.79 and 1 at 3.89 Å). The shortest In–In distance is 3.82 Å.", "Formation energy: −1.529 eV per atom, from bcc Ba (space group Im-3m), fcc In (space group Fm-3m, not its usual form) and trigonal Se (space group P3_121).", "Magnetism: no moments survive from a start with parallel spins.", "Band gap (r²SCAN+D3): 1.95 eV, direct, at Γ."]}, "run_times": {"this_calculation": ["The learned potential PET-MAD, first guess at the structure, which DFT may not use (72 atoms): 16 s on 4 vCPUs (Intel Xeon).", "r²SCAN+D3 single point, 2 runs (72 atoms): 42 s (3×3×3 k-mesh) and 75 s (4 k-points, spin-polarised) on 16 vCPUs (AMD EPYC).", "r²SCAN+D3 relaxation (72 atoms, 4 k-points, 6 steps): 89 s on 16 vCPUs (AMD EPYC).", "r²SCAN+D3 single point with band energies, 2 runs (72 atoms, 4 k-points): 37 s (bands at 5 k-points) and 4.4 min (bands at 42 k-points) on 16 vCPUs.", "s-dftd3, D3 dispersion energies at several volumes (72 atoms): 1 s on 4 vCPUs (AMD EPYC).", "Together these used 2.3 vCPU-hours."]}}